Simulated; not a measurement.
{"formula": "Mg5Pd6Sb", "space_group": "Cmmm", "property": "optical response and colour of a metal", "method": {"name": "r²SCAN", "program": "dft", "known_error": "In our tests on 21 metals, its reflectance near 633 nm missed the measured one by 4 percentage points in the median, but by 19 to 28 in copper, TiN and AuAl₂, and in an earlier test by 38 in VN."}, "notes": ["The spectrum is that of independent particles, without local fields or spin–orbit coupling. The free electrons' damping isn't calculated, but taken as 0.1 eV. The transitions between bands are smeared by 0.1 eV, and their lifetimes, which would smooth peaks and dips, are left out.", "A reflectance is a flat surface's at normal incidence, and the colour is that of its mirror reflection in daylight. They and ε are means over polarisations. The film is free-standing and has that mean ε, and the sunlight is AM1.5G. The sphere is far smaller than the wavelength, and a value for a range is a mean over photon energy.", "The lowest plasmon is taken as the first energy at which ε₁ rises through zero with an ε₂ under 2, or under 5 if that zero is sharp. The strongest peak of energy loss can lie far higher. Over 8 eV ε₁ often grazes zero, so the plasmon can be many eV wide, and another zero could have counted. Its energy hasn't been tested against measurement."], "values": {"unscreened_plasma_energy_of_free_electrons_eV": 5.55, "least_unscreened_plasma_energy_over_polarisations_eV": 5.32, "polarisation_of_plasmon_and_onset": "none, as they are those of the mean ε", "lowest_plasmon_eV": 14.68, "interband_onset_eV": null, "reflectance_percent": {"450 nm": 44, "550 nm": 51, "633 nm": 64, "650 nm": 67}, "permittivity_at_633_nm": {"ε1": -7.4, "ε2": 7.8}, "interband_ε2": {"0.5 eV": 78, "0.75 eV": 47, "1 eV": 28, "1.25 eV": 15, "1.5 eV": 11, "2 eV": 7.4, "3 eV": 8.4, "5 eV": 5.4}, "plasmonic_quality_−ε1/ε2_at_633_nm": 0.95, "colour_CIELAB": {"L*": 78, "a*": 6, "b*": 10, "C*": 12}, "sunlight_absorbed_by_an_opaque_piece_percent": 31, "daylight_through_a_10_nm_film_percent": 45, "width_of_hyperbolic_range_eV": 0.0, "absorption_of_a_small_sphere_in_water_um2_per_um3": {"400 to 700 nm": 29, "700 to 1350 nm": 4.0}, "mean_interband_ε2_from_800_to_2500_nm": 32}, "structure": {"cell": {"a": 4.529, "b": 13.622, "c": 6.287}, "sites": [["Mg", "2a", 0, 0, 0], ["Mg", "4i", 0, 0.3319, 0], ["Mg", "4j", 0, 0.3305, 0.5], ["Pd", "4l", 0, 0.5, 0.2471], ["Pd", "8n", 0, 0.1667, 0.2508], ["Sb", "2d", 0, 0, 0.5]], "relaxed_in": "r²SCAN", "starting_structure": "a calculated one from the Alexandria database"}, "ground_state": {"method": "r²SCAN", "program": "dft", "energy_above_hull_meV_per_atom": 7, "magnetic_order": "none"}, "notes_on_the_results": {"notes": ["The free electrons' plasma energy is 5.55 eV (5.6 along a, 5.7 along b and 5.3 along c). The mean ε₁ first rises through zero at 6.56 eV, but with an ε₂ of 3.3 that is too damped to count as a plasmon. With such a loss a zero counts only if its width is under a fifth of its energy, and this one's width is 6.22 eV. The lowest zero that is sharp, or has little loss, is the plasmon at 14.68 eV.", "The mean ε₂ of the transitions between bands is already over 1 at 0.3 eV, the lowest energy that is looked at, so no onset is given. A clear window, in which it stays under 1 just above the plasmon, is looked for only where the plasmon lies under 5 eV.", "At 633 nm, depending on the polarisation, it reflects 61% along a, 66% along b and 64% along c, a contrast of 5 points.", "The absorption of a small sphere of it in water has no strong, clear peak between 0.5 and 5 eV, but rises to 85 μm² per μm³ by 5 eV. The sphere's plasmon needs ε₁ near −3.5 and a small ε₂.", "From 6.50 eV to 6.87 eV, ε₁ is negative for one polarisation and positive for another, and that is the widest of several such stretches. But to count as hyperbolic it has to be larger in size than ε₂ in both, and no such range is 0.05 eV wide. Within that stretch it comes nearest at 6.56 eV, where ε is 0.10 + 3.2i along a, −0.01 + 3.4i along b and −0.09 + 3.4i along c.", "The remaining notes are on the crystal's structure and ground state.", "The crystal's relaxation began in space group P2/m with 12 atoms in the primitive cell, and ended within 0.03 Å of the higher symmetry of space group Cmmm."]}, "run_times": {"this_property": ["r²SCAN single point with independent-particle optics (12 atoms, 320 k-points, 160-point k-mesh for the optics, 178 bands, k·p interpolation between the k-points): 74 s on 16 vCPUs (AMD EPYC)."]}}